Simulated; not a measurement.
{"formula": "Ti(PO4)F", "space_group": "C2/c", "property": "Seebeck coefficient against doping and temperature", "of": {"carriers": "holes"}, "method": {"name": "Boltzmann equation at a constant relaxation time, on HSE06's bands with spin–orbit coupling, as our own script fitted them to its levels and r²SCAN's", "program": "The DFT code and BoltzTraP2 26.3.1", "known_error": "In our only tests with gaps over 1 eV in r²SCAN, on three oxides and TiCoSb, whose gaps reach 2.2 eV, it fell short of all 14 measured coefficients, typically by a third."}, "notes": ["BoltzTraP2 interpolated the bands from 318 k-points that symmetry leaves distinct, and misses further points near the edges by about 2 meV.", "Each mass is that of one parabolic band with as many holes and the same conductivity or Seebeck coefficient.", "The values without an axis are for grains of all orientations side by side. In so low a symmetry the axes are the conductivity's principal ones, which are found anew at each doping and temperature.", "While one sign of carrier conducts, the coefficient depends on how the relaxation time changes with energy, and not on its length. The second set of values has scattering in proportion to the density of states, which in doped crystals missed measurements by more, nearly always falling short, and sometimes had the wrong sign.", "Doping only moves the Fermi level in the static crystal's bands, which is crude at 10²¹ per cm³. Phonon drag and polarons are left out, and whether the crystal can be so doped or so heated isn't calculated.", "The remaining notes are on the crystal's structure and ground state.", "In a wide-gap oxide of Ti, V, Nb, Ta, Mo or W, the gap in r²SCAN is typically 0 to 15% below the measured edge of absorption, by our tests."], "caution": "Some of these results are doubtful; see the notes after them.", "values": {"net_doping_per_cm3": [1e+18, 1e+19, 1e+20, 1e+21], "seebeck_coefficient_microvolt_per_K": {"300 K": [749, 551, 355, 170], "600 K": [818, 619, 421, 224], "900 K": [856, 658, 459, 262]}, "seebeck_coefficient_with_scattering_by_density_of_states_microvolt_per_K": {"300 K": [673, 475, 282, 125], "600 K": [783, 585, 388, 200], "900 K": [830, 632, 434, 239]}, "seebeck_coefficient_by_axis_microvolt_per_K": {"best conducting": {"300 K": [763, 565, 368, 179], "600 K": [823, 625, 427, 228], "900 K": [857, 658, 460, 262]}, "second": {"300 K": [734, 536, 340, 162], "600 K": [810, 611, 413, 217], "900 K": [848, 650, 452, 255]}, "third": {"300 K": [750, 552, 354, 161], "600 K": [820, 622, 424, 228], "900 K": [872, 674, 476, 281]}}, "conductivity_over_relaxation_time_1e18_per_ohm_m_s": {"300 K": [0.0058, 0.058, 0.58, 5.5], "600 K": [0.0048, 0.048, 0.48, 4.6], "900 K": [0.0041, 0.041, 0.4, 3.9]}, "conductivity_over_relaxation_time_by_axis_1e18_per_ohm_m_s": {"best conducting": {"300 K": [0.0077, 0.077, 0.78, 7.8], "600 K": [0.0069, 0.069, 0.69, 6.7], "900 K": [0.0059, 0.059, 0.59, 5.7]}, "second": {"300 K": [0.0073, 0.073, 0.72, 6.4], "600 K": [0.0055, 0.055, 0.55, 5.1], "900 K": [0.0045, 0.045, 0.45, 4.3]}, "third": {"300 K": [0.0024, 0.024, 0.24, 2.3], "600 K": [0.002, 0.02, 0.2, 1.9], "900 K": [0.0017, 0.017, 0.17, 1.7]}}, "fermi_level_below_the_valence_band_top_eV": {"300 K": [-0.16, -0.1, -0.04, 0.04], "600 K": [-0.38, -0.26, -0.14, -0.01], "900 K": [-0.61, -0.43, -0.25, -0.07]}, "conductivity_mass_in_electron_masses": {"300 K": [4.8, 4.8, 4.9, 5.1], "600 K": [5.9, 5.9, 5.9, 6.2], "900 K": [7.0, 7.0, 7.0, 7.2]}, "seebeck_mass_in_electron_masses": {"300 K": [7.2, 7.2, 7.3, 7.3], "600 K": [6.2, 6.2, 6.1, 5.9], "900 K": [5.5, 5.5, 5.5, 5.4]}, "highest_power_factor_over_relaxation_time_1e10_W_per_m_K2_s": {"300 K": 16, "600 K": 23, "900 K": 27}, "doping_at_that_power_factor_per_cm3": {"300 K": 1e+21, "600 K": 1e+21, "900 K": 1e+21}, "seebeck_coefficient_at_that_power_factor_microvolt_per_K": {"300 K": 170, "600 K": 224, "900 K": 262}, "gap_of_these_bands_eV": 4.3}, "structure": {"cell": {"a": 7.334, "b": 7.122, "c": 7.317, "beta": 118.73}, "sites": [["Ti", "4c", 0.25, 0.25, 0], ["P", "4e", 0, 0.1286, 0.25], ["O", "8f", 0.1034, 0.2539, 0.1567], ["O", "8f", 0.1644, 0.0027, 0.4199], ["F", "4e", 0, 0.6684, 0.25]], "relaxed_in": "r²SCAN", "starting_structure": "a calculated one from the Materials Project"}, "ground_state": {"method": "r²SCAN", "program": "dft", "energy_above_hull_meV_per_atom": 0, "magnetic_order": "none"}, "notes_on_the_results": {"notes": ["The bands are r²SCAN's, corrected by a fit to HSE06's own levels at 47 k-points. Near the edges the fit misses a point that is left out of it by about 5 meV, on average.", "The bands have a gap of 4.30 eV, against a gap of 3.02 eV in r²SCAN with spin–orbit coupling.", "Within 0.3 eV of their top, the valence bands have maxima at Γ (one valley), at the zone-boundary point k = (0.5, 0.5, −0.5) (one valley, 0.23 eV lower), at the zone-boundary point k = (0.5, 0.5, −0.5) (one valley, 0.24 eV lower) and at the zone-boundary point k = (0.5, 0.5, −0.5) (one valley, 0.28 eV lower). Here k is in the reciprocal axes of the conventional cell. Valleys with a barrier of under 15 meV between them count as one.", "The highest power factor is sought among the dopings of 10¹⁷ to 10²¹ per cm³ that give the coefficient the carriers' own sign, and leave the Fermi level within 0.5 eV of the gap. At 300, 600 and 900 K it is still rising at one of those limits.", "The remaining notes are on the crystal's structure and ground state.", "The crystal's relaxation began in space group P-1 with 14 atoms in the primitive cell, and ended within 0.03 Å of the higher symmetry of space group C2/c."]}, "run_times": {"this_property": ["r²SCAN+SOC single point with band energies, 5 runs (14 atoms, 72 k-points): from 12 s (bands at 7 k-points) to 62 s (bands at 114 k-points) on 16 vCPUs (Intel Xeon), summing to 2.7 min.", "Gaussian-process model of a hybrid's correction to the bands, 3 runs: 2 to 3 s each on 4 vCPUs (AMD EPYC), summing to 7 s.", "HSE06+SOC single point with band energies, 2 runs (14 atoms, 30 k-points, light settings): 87 s (bands at 18 k-points) and 2.1 min (bands at 13 k-points) on 16 vCPUs (Intel Xeon).", "BoltzTraP2, band interpolation and Boltzmann transport (14 atoms, 12 bands, 318 irreducible k-points): 6 s on 4 vCPUs (AMD EPYC).", "BoltzTraP2, band interpolation and search for valleys (14 atoms, 12 bands, 318 irreducible k-points): 3 s on 4 vCPUs (AMD EPYC).", "Together these used 1.7 vCPU-hours."]}}